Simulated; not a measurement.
{"formula": "CaMgSn", "space_group": "Pnma", "property": "Bader charges", "method": {"name": "r²SCAN, with Bader's analysis of the density", "program": "our DFT code", "known_error": "In our tests on over 100 crystals, our DFT code's and VASP's mean charges of an element differed by 0.01 e in the median, and by about 0.3 e at most, in perchlorates, where our DFT code's match a calculation with all the electrons."}, "notes": ["A Bader charge is not an oxidation state: in a salt it's usually smaller, and in an alloy it also counts how the atoms share the space.", "Our own script averages the atoms' charges, and gives any maximum of the density on a bond between two like atoms of a non-metal or metalloid to those atoms.", "Electrons between the atoms, as in an electride, count as an atom's unless the density has a maximum there.", "The values leave out spin–orbit coupling."], "caution": "The crystal's structure or ground state is in some doubt; see the notes after the results.", "structure": {"cell": {"a": 7.871, "b": 4.695, "c": 8.745}, "sites": [["Ca", "4c", 0.0188, 0.25, 0.1837], ["Mg", "4c", 0.1432, 0.25, 0.5635], ["Sn", "4c", 0.2664, 0.25, 0.8849]], "relaxed_in": "r²SCAN", "starting_structure": "a measured one from the Crystallography Open Database"}, "values": {"mean_charges_e": {"Ca": 1.37, "Mg": 1.44, "Sn": -2.8}, "mean_basin_volumes_Å3": {"Ca": 16.0, "Mg": 8.5, "Sn": 56.3}}, "ground_state": {"method": "r²SCAN", "program": "our DFT code", "energy_above_hull_meV_per_atom": 0, "magnetic_order": "none"}, "notes_on_the_results": {"notes": ["The remaining notes are on the crystal's structure and ground state.", "Learned potentials relaxed some other structures of this formula and put them higher, and DFT didn't calculate them, so one may still be lower.", "The ground state's bands, in r²SCAN, touch or overlap only slightly, and that functional can close a real gap."]}, "run_times": {"this_property": ["Our DFT code, r²SCAN single point with Bader charges (12 atoms, 300 k-points): 9 s on 16 vCPUs (AMD EPYC)."]}}